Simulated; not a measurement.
{"formula": "Sc6MgAl2", "space_group": "P4_2/mnm", "property": "plasma frequency and Fermi velocity", "method": {"name": "r²SCAN", "program": "The DFT code and BoltzTraP2 26.3.1", "known_error": "In our tests on 28 metals, its plasma frequencies missed the measured ones by 13% in the median and were mostly too high, most of all in the magnets Fe and FeSn, at 1.7 and 2.6 times the measured."}, "notes": ["BoltzTraP2 interpolated the bands from 150 irreducible k-points. The sums over the Fermi surface are at 300 K, without spin–orbit coupling. The plasma frequency is Drude's, unscreened. All electrons are taken to have one mean free path λ, which isn't calculated. Correlations that make electrons heavier are left out.", "These are the figures of the magnetic order that is given, and can change much with that order."], "caution": "The crystal's structure or ground state is in some doubt; see the notes after the results.", "structure": {"cell": {"a": 9.334, "c": 4.544}, "sites": [["Sc", "4f", 0.3482, 0.3482, 0], ["Sc", "8i", 0.0026, 0.3261, 0], ["Mg", "2a", 0, 0, 0], ["Al", "4g", 0.3216, 0.6784, 0]], "relaxed_in": "r²SCAN", "starting_structure": "a calculated one from the Alexandria database"}, "values": {"plasma_frequency_eV": 1.93, "rms_fermi_velocity_1e5_m_per_s": 2.02, "resistivity_times_mean_free_path_1e-16_ohm_m2": 29.3, "lowest_plasma_frequency_eV": 1.77, "highest_plasma_frequency_eV": 2.0, "resistivity_times_mean_free_path_along_best_axis_1e-16_ohm_m2": 27.9, "resistivity_times_mean_free_path_along_worst_axis_1e-16_ohm_m2": 32.7, "spin_polarisation_of_current_percent": -11}, "ground_state": {"method": "r²SCAN", "program": "dft", "energy_above_hull_meV_per_atom": 86, "magnetic_order": "ferromagnetic"}, "notes_on_the_results": {"notes": ["The plasma frequency is 2.00 eV in the ab plane and 1.77 along c, with a root mean square of 1.93.", "The resistivity times λ is 27.9 × 10⁻¹⁶ Ω m² in the ab plane and 32.7 along c, with a harmonic mean of 29.3.", "The mean plasma frequency is 1.29 eV for the majority spin and 1.44 eV for the minority spin, which add in squares. In these sums the two spins have 0.46 and 0.31 states per eV and atom, with root-mean-square velocities of 1.75 and 2.35 × 10⁵ m/s. With one relaxation time, the current's spin polarisation is 11%, in favour of the minority spin.", "The remaining notes are on the crystal's structure and ground state.", "DFT often gives a metal weak moments that the real one lacks, so this one's may not be real."]}, "run_times": {"this_property": ["r²SCAN single point with band energies, 5 runs (18 atoms, 216 k-points, spin-polarised): from 30 s (bands at 66 k-points) to 72 s (bands at 320 k-points) on 16 vCPUs, summing to 4.4 min.", "BoltzTraP2, band interpolation and Boltzmann transport, 3 runs (18 atoms): from 4 s (27 bands, 66 irreducible k-points) to 5 s (26 bands, 30 irreducible k-points) on 4 vCPUs (Intel Xeon), summing to 13 s.", "Together these used 71 vCPU-minutes."]}}